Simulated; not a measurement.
{"formula": "Li2NiSnO4", "space_group": "I-4m2", "property": "magnetic ground state among collinear orders", "method": {"name": "r²SCAN+U (U = 2.4 eV on Ni)", "program": "dft", "known_error": "On oxides and halides with a U in our tests, it told rightly whether a magnet has a net moment or is an antiferromagnet in 158 of 184, missed measured ordered moments by 0.3 μB on average, and gave an order to 10 of 11 that really have none. Its competing phases and elements may have used any of our builds. Put on one zero, their energies agreed within 0.13 meV per atom in nine of ten, but about one magnetic run in fifty ended in another state."}, "notes": ["The moments are spins alone, and a site's is that within a sphere whose radius is about 0.4 of its atom's shortest bond.", "A label such as O1 counts that element's sites, in the structure's order.", "The values with spin–orbit coupling rest on a further run, with no atom moved and the spins started along c. All the others leave it out.", "In our tests on oxides of divalent Mn or Ni, the gap in r²SCAN with a U was mostly too narrow, by up to 1.8 eV."], "caution": "Some of these results are doubtful; see the notes after them.", "values": {"magnetic_order": "antiferromagnetic", "kind_of_order_is_decided_in_this_method": true, "net_moment_μB_per_formula_unit": 0.0, "site_moments_μB": {"Ni": [1.67, -1.67], "O1": [0.04, -0.04]}, "with_spin_orbit": {"sizes_of_spin_moments_μB": {"Ni": 1.67}}, "without_it_on_the_same_k_points": {"sizes_of_spin_moments_μB": {"Ni": 1.67}}, "list_of_orders": [{"order": "the ground state's order (spins opposed in all of the Ni–Ni pairs at 4.18 Å and half at 5.28 Å)", "energy_meV_per_magnetic_atom": -69}, {"order": "spins opposed in half of the Ni–Ni pairs at 4.18 Å and half at 5.28 Å", "energy_meV_per_magnetic_atom": -36}, {"order": "parallel spins", "energy_meV_per_magnetic_atom": 0}, {"order": "spins opposed in none of the Ni–Ni pairs at 4.18 Å and all at 5.28 Å", "energy_meV_per_magnetic_atom": 0.3}]}, "structure": {"cell": {"a": 4.183, "c": 8.715}, "sites": [["Li", "2a", 0, 0, 0], ["Li", "2c", 0, 0.5, 0.25], ["Ni", "2b", 0, 0, 0.5], ["Sn", "2d", 0, 0.5, 0.75], ["O", "4e", 0, 0, 0.2602], ["O", "4f", 0, 0.5, 0.5186]], "relaxed_in": "r²SCAN+U (U = 2.4 eV on Ni)", "starting_structure": "a calculated one from the Alexandria database"}, "ground_state": {"method": "r²SCAN+U", "program": "dft", "energy_above_hull_meV_per_atom": 12}, "notes_on_the_results": {"notes": ["By their coarse meshes of k-points, the list's energies can be several meV off.", "Spins are opposed in all of the Ni–Ni pairs at 4.18 Å and in half at 5.27 Å. The spins form alternating (110) layers, 3.0 Å apart. The pairs that O bridges at over 140° are Ni–O–Ni at 4.18 Å (171°), all opposed.", "This is the lowest state found from five collinear starts. The list's distances and energies, per Ni, are from rougher runs with fewer k-points, on the structure relaxed from parallel spins. With the two compared states relaxed and with the full k-points, this state lies 71 meV per Ni below parallel spins. The list leaves out the state without moments, which lies at +1988."]}}